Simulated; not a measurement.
{"formula": "Na2MnTiS4", "space_group": "P2/m", "property": "Bader charges", "method": {"name": "r²SCAN, with Bader's analysis of the density", "program": "our DFT code", "known_error": "In our tests on over 100 crystals, our DFT code's and VASP's mean charges of an element differed by 0.01 e in the median, and by about 0.3 e at most, in perchlorates, where our DFT code's match a calculation with all the electrons."}, "notes": ["A Bader charge is not an oxidation state: in a salt it's usually smaller, and in an alloy it also counts how the atoms share the space.", "Our own script averages the atoms' charges, and gives any maximum of the density on a bond between two like atoms of a non-metal or metalloid to those atoms.", "Electrons between the atoms, as in an electride, count as an atom's unless the density has a maximum there.", "The remaining notes are on the crystal's structure and ground state.", "Without a U, r²SCAN can turn an insulating sulfide or selenide with moments into a metal, as r²SCAN did GaV₄S₈ in our tests, though most such metals had no gap in HSE06 either.", "r²SCAN can give a metal moments that are too large, or that the real one lacks, and can choose the wrong order."], "caution": "The crystal's structure or ground state is in some doubt; see the notes after the results.", "structure": {"cell": {"a": 6.424, "b": 3.599, "c": 6.85, "beta": 108.45}, "sites": [["Na", "1a", 0, 0, 0], ["Na", "1e", 0.5, 0.5, 0], ["Mn", "1f", 0, 0.5, 0.5], ["Ti", "1g", 0.5, 0, 0.5], ["S", "2m", 0.243, 0, 0.7043], ["S", "2n", 0.2763, 0.5, 0.2863]], "relaxed_in": "r²SCAN", "starting_structure": "a calculated one, made by putting other elements into a structure from the Materials Project or the Crystallography Open Database and relaxing it with the learned potential PET-OMat"}, "values": {"mean_charges_e": {"Na": 0.86, "Mn": 1.31, "Ti": 1.87, "S": -1.23}, "mean_basin_volumes_Å3": {"Na": 8.9, "Mn": 11.0, "Ti": 9.2, "S": 28.0}}, "ground_state": {"method": "r²SCAN", "program": "our DFT code", "energy_above_hull_meV_per_atom": 8, "magnetic_order": "ferromagnetic", "kind_of_order_is_decided_in_this_method": false}, "notes_on_the_results": {"notes": ["The remaining notes are on the crystal's structure and ground state.", "The magnetic order is undecided, since the lowest states are too close to rank with confidence."]}, "run_times": {"this_property": ["Our DFT code, r²SCAN single point with Bader charges (8 atoms, 768 k-points, spin-polarised): 44 s on 16 vCPUs (Intel Xeon)."]}}